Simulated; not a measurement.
{"formula": "Cu3NbS4", "space_group": "P-43m", "property": "relaxed structure and ground state", "method": {"name": "OFR2", "program": "VASP 6.6.1", "in_general": "The crystal is relaxed with density functional theory in VASP, a plane-wave PAW code, using OFR2, a meta-GGA functional that takes the density's Laplacian in place of the orbitals' kinetic energy, with spin. DFT starts from a learned potential's guess (PET-MAD or PET-OMat) where that lies near the starting structure, and from the starting structure too where the guess goes far. A few collinear magnetic orders are tried wherever a moment survives, and the relaxation keeps the starting symmetry unless such an order lowers it. All this is at 0 K, for perfectly ordered crystals, without zero-point energy, spin–orbit coupling, a Hubbard U or long-range dispersion forces. VASP gives the energies, forces and stresses, and our own optimiser moves the atoms and the cell, with the stress corrected for the finite cutoff. In our tests 14 of 17 magnets with up to four atoms gave a result, for 4 to 38 core-hours each, and most larger ones hadn't after three hours on 16 CPUs. Its stress missed its energy's slope by enough to move the volumes of elemental H, Mn and Fe by 4 to 5%, and its forces on Zr were noisy by up to 0.08 eV/Å. Two elements that it doesn't take here converged in it to energies that seem too low by over 0.1 eV per atom, and a compound could do the same.", "caveats": ["In our tests this functional took one or more elements, which it isn't run on, to energies that seem too low by over 0.1 eV per atom. A compound could do the same."]}, "structure": {"cell": {"a": 5.437}, "sites": [["Cu", "3c", 0, 0.5, 0.5], ["Nb", "1b", 0.5, 0.5, 0.5], ["S", "4e", 0.2544, 0.2544, 0.2544]], "relaxed_in": "OFR2", "starting_structure": "a measured one from the Crystallography Open Database", "before_relaxation": {"space_group": "P-43m", "cell": {"a": 5.5}, "sites": [["Cu", "3c", 0, 0.5, 0.5], ["Nb", "1b", 0.5, 0.5, 0.5], ["S", "4e", 0.2574, 0.2574, 0.2574]]}}, "values": {"volume_Å3_per_atom": 20.09, "density_g_per_cm3": 4.25, "formation_energy_eV_per_atom": -0.649, "band_gap_eV": 1.72, "least_direct_gap_eV": 2.14, "magnetic_order": "none"}, "measured": ["Measured at 294 K: a = 5.500 Å (Kars et al., Acta Crystallographica E, 2005; COD 2206580). The relaxed volume is 3.4% smaller. In the measured cell, the relaxed fractional coordinates put every atom within 0.03 Å of its measured place."], "notes_on_the_results": {"notes": ["Relaxed Cu₃NbS₄: space group P-43m, 8 atoms in the primitive cell, 20.09 Å³ per atom, 4.25 g/cm³", "Neighbours: Cu has 4 S at 2.34 Å and 2 Nb at 2.72 Å [CuS₄ tetrahedron]. Nb has 4 S at 2.31 Å and 6 Cu at 2.72 Å [NbS₄ tetrahedron]. S has 1 Nb at 2.31 Å and 3 Cu at 2.34 Å. The shortest Cu–Cu distance is 3.84 Å.", "Formation energy: −0.649 eV per atom, from fcc Cu (space group Fm-3m), bcc Nb (space group Im-3m) and orthorhombic S₈ (space group Fddd).", "Magnetism: no moments survive from a start with parallel spins.", "Band gap (OFR2): 1.72 eV, indirect, from R to X. The least direct gap is 2.14 eV, at X."]}, "run_times": {"this_calculation": ["VASP, OFR2 single point, 2 runs (8 atoms): 2.8 min (128 k-points) and 4.2 min (32 k-points, spin-polarised, light settings) on 4 vCPUs (AMD EPYC).", "The learned potential PET-OMat, finite-difference Hessian to precondition DFT's relaxation (8 atoms): 9 s on 4 vCPUs (AMD EPYC).", "VASP, OFR2 relaxation (8 atoms, 32 k-points, 3 steps): 10 min on 4 vCPUs (AMD EPYC).", "VASP, OFR2 single point with band energies (8 atoms, 54 k-points, bands at 71 k-points): 3.9 min on 4 vCPUs (AMD EPYC).", "Together these used 84 vCPU-minutes."]}}